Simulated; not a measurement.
{"formula": "Sr2Co2O5", "space_group": "Cm", "property": "relaxed structure and formation energy", "method": {"name": "r²SCAN+U (U = 2.3 eV on Co)", "program": "dft", "known_error": "On oxides and halides with a U in our tests, it missed measured formation enthalpies by 0.03 eV per atom and volumes by 1% on average. Its competing phases and elements may have used any of our builds. Put on one zero, their energies agreed within 0.13 meV per atom in nine of ten, but about one magnetic run in fifty ended in another state."}, "notes": ["The hull is built from a list of measured and predicted phases of these elements, in the same method. Most of those were relaxed by a learned potential and then loosely by DFT, which in a few left the potential's cell as it was.", "The energies of the metals with a U, and of O₂, F₂ and Cl₂, each have a shift that is fitted to measured formation enthalpies.", "A label such as Co1 counts that element's sites, in the structure's order.", "The formation energy is relative to fcc Sr (ferromagnetic in r²SCAN, unlike the real metal; the moments lower that metal by about 8 meV per Sr atom), Co's fitted energy and O₂'s fitted energy.", "In our tests on oxides, the gap in r²SCAN with a U missed measured ones by 0.5 eV on average, and was about as often too wide as too narrow.", "r²SCAN+U can choose the wrong magnetic order, or give one to a crystal that really has none."], "caution": "Some of these results are doubtful; see the notes after them.", "structure": {"cell": {"a": 8.006, "b": 7.677, "c": 5.596, "beta": 133.46}, "sites": [["Sr", "4b", 0, 0.2483, 0], ["Co", "2a", 0.0394, 0, 0.5343], ["Co", "2a", 0.4659, 0, 0.4494], ["O", "2a", 0.2402, 0, 0.9932], ["O", "2a", 0.3071, 0, 0.5817], ["O", "2a", 0.7589, 0, 0.6625], ["O", "4b", 0.4299, 0.2834, 0.3896]], "relaxed_in": "r²SCAN+U (U = 2.3 eV on Co)", "before_relaxation": {"source": "a calculated one from the Materials Project", "space_group": "P1", "cell": {"a": 5.616, "b": 5.645, "c": 5.665, "alpha": 117.73, "beta": 119.26, "gamma": 91.57}, "sites": [["Sr", "1a", 0, 0, 0], ["Sr", "1a", 0.4916, 0.4999, 0.9993], ["Co", "1a", 0.282, 0.7974, 0.552], ["Co", "1a", 0.7511, 0.198, 0.4609], ["O", "1a", 0.0012, 0.5258, 0.6371], ["O", "1a", 0.3441, 0.4879, 0.343], ["O", "1a", 0.4867, 0.0005, 0.006], ["O", "1a", 0.5747, 0.1032, 0.6217], ["O", "1a", 0.9629, 0.9188, 0.3984]]}}, "values": {"formation_energy_eV_per_atom": -2.052, "energy_above_hull_meV_per_atom": 57, "band_gap_eV": 2.05, "gap_is_direct": false, "least_direct_gap_eV": 2.15, "density_g_per_cm3": 4.96, "volume_Å3_per_atom": 13.87, "magnetic_order": "ferrimagnetic", "kind_of_order_is_decided_in_this_method": true, "net_moment_μB_per_formula_unit": 0.0, "dimensions_of_bonding": 3, "is_polar": true, "nearest_neighbours_Å": {"Co–O": 1.75, "Sr–O": 2.43}, "neighbours": {"Sr": "8 O at 2.43 to 3.07 Å [2 more O at 3.34 to 3.35 Å]", "Co1": "4 O (2 at 1.79, 1 at 1.87 and 1 at 1.97 Å) [CoO₄, with angles of 89, 102, 108 and 136°]", "Co2": "5 O (3 at 1.75 to 1.86 and 2 at 2.19 Å) [distorted CoO₅ trigonal bipyramid]", "O1": "2 Co at 1.85 and 1.87 Å (174° apart) and 4 Sr (2 at 2.73 and 2 at 2.82 Å)", "O2": "2 Co at 1.86 and 1.97 Å (158° apart) and 4 Sr (2 at 2.57 and 2 at 3.04 Å)", "O3": "1 Co at 1.75 Å and 2 Sr at 2.43 Å", "O4": "2 Co at 1.79 and 2.19 Å (152° apart) and 3 Sr (1 at 2.52, 1 at 2.61 and 1 at 3.07 Å)"}, "shortest_distances_of_other_pairs_Å": {"Sr–Co": 3.3, "Co–Co": 3.72, "Sr–Sr": 3.81}, "lowest_mixture_of_other_formulas": [{"formula": "Sr3Co2O6", "space_group": "R-3c", "share_of_atoms": 0.611, "formation_energy_eV_per_atom": -2.286, "structure_is_from": "the Materials Project"}, {"formula": "SrCo2O4", "space_group": "Pmmn", "share_of_atoms": 0.389, "formation_energy_eV_per_atom": -1.83, "structure_is_by_analogy": true}], "energy_above_that_mixture_meV_per_atom": 57}, "measured": ["Measured on Sr2Co2O5 (Ima2): volume 13.36 Å³/atom (diffraction)."], "notes_on_the_results": {"notes": ["DFT reaches this structure both by itself and after a learned potential has taken the relaxation's first steps. No distortion of lower symmetry was looked for, except any that an order of spins or orbitals brings, so the crystal may be unstable against one.", "The crystal's relaxation began in space group P1 with 9 atoms in the primitive cell, and ended within 0.03 Å of the higher symmetry of space group Cm.", "Through its 8 O, Sr shares faces with 1 Sr and 1 Co, edges with 5 Sr and 5 Co, and corners with 6 Sr and 2 Co. Through its 4 O, Co1 shares edges with 6 Sr, and corners with 2 Sr and 4 Co (Co–O–Co 152 to 174°). Through its 5 O, Co2 shares faces with 2 Sr, edges with 4 Sr, and corners with 2 Sr and 4 Co (Co–O–Co 152 to 174°).", "Another structure of this formula, one from the Materials Project in space group Pnma, lies 55 meV per atom below the crystal. That structure has a formation energy of −2.108 eV per atom and 13.3 Å³ per atom, and is listed with 36 atoms in its primitive cell. On its own mesh of k-points, that structure's gap is 1.4 eV in r²SCAN+U (a full calculation may find another magnetic order, and a gap that differs by about 1 eV). The Materials Project or the COD lists a sample in that space group.", "Its opposed Co moments are equal, as in an antiferromagnet, and it counts as ferrimagnetic only because no symmetry relates their sites.", "Occupations of the d shells' natural orbitals, out of 1 for each spin, with U = 2.3 eV on Co: Co2, majority 1.00 × 2, 0.99 × 2, 0.98 and minority 1.00, 0.35, 0.34, 0.19 × 2; Co1, majority 1.00, 0.99 × 3, 0.98 and minority 0.99, 0.37, 0.31, 0.21, 0.20.", "The electrons with a U may settle in several states, and this is the lowest that a search found in this cell.", "The band gap is indirect, from the zone-boundary point k = (0, 1, 0) to a point near k = (0, 0.42, 0.5). Both edges of the gap belong to the spin of the positive moments. The least direct gap within one spin lies at a point near k = (0.73, 0, −0.74). Here k is in the reciprocal axes of the conventional cell."]}, "run_times": {"relaxation_and_ground_state": ["The learned potential PET-OMat, first guess at the structure, which DFT may not use (9 atoms): 13 s on 4 vCPUs (AMD EPYC).", "r²SCAN+U single point, 27 runs: from 11 s (9 atoms, 48 k-points, light settings) to 33 s (18 atoms, 24 k-points, spin-polarised, light settings) on 4 vCPUs (AMD EPYC), summing to 11 min.", "r²SCAN+U single point, 9 runs (spin-polarised, light settings): from 12 s (9 atoms, 180 k-points) to 26 s (18 atoms, 90 k-points) on 16 vCPUs (AMD EPYC), summing to 2.9 min.", "r²SCAN+U search for the lowest filling of the orbitals, 3 runs (9 atoms, 3×3×3 k-mesh, spin-polarised, light settings): 21 to 46 s each on 4 vCPUs (AMD EPYC), summing to 1.8 min.", "r²SCAN+U relaxation, 9 runs (spin-polarised): from 13 s (9 atoms, 48 k-points, 6 steps) to 40 s (18 atoms, 32 k-points, 8 steps) on 16 vCPUs (AMD EPYC), summing to 4.0 min.", "r²SCAN+U single point with band energies, 2 runs (9 atoms, 7×7×7 k-mesh, spin-polarised): 20 s (bands at 38 k-points) and 37 s (bands at 263 k-points) on 16 vCPUs (AMD EPYC).", "Together these used 2.9 vCPU-hours."]}}